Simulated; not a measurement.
{"formula": "ZrSeCl", "space_group": "Pmmn", "property": "orbital make-up of the electronic states", "method": {"name": "r²SCAN+rVV10, with Löwdin's projections of the states", "program": "our DFT code", "known_error": "In our tests on 61 crystals, our DFT code and VASP agreed within 0.05 eV on a centre and 1 point on a share nine times in ten, but another choice of orbitals often changes a share by 10 to 60% of itself, and typically moves a centre by 0.1 eV, or by 0.3 for an early metal's d and 0.7 for a metal's p."}, "notes": ["Our DFT code projects the states on free atoms' orbitals, made orthogonal by Löwdin's method, and our own script averages over energy, so counts and shares are approximate.", "A shell's centre is the mean energy of the middle 80% of its filled states, over all its element's atoms, and its marks are the means around their 10% and 90% points. Its count includes its share of the bonds, so a formally empty shell has one too.", "Energies are from the Fermi level, and states are counted down to −17 eV. A shell may have gaps between its marks, so its centre is a mean and needn't be a level. Weight in a distant band can pull a mark far out, and the centre too.", "Densities of states are of both spins, and are converged to about 5%, except beside narrow peaks and in dips. Those at the Fermi level are averaged over about 0.1 eV, so beside a steep edge they take in its tail.", "The rest of the states lies in shells that aren't named, such as most elements' outer s, or in no orbital, as between the atoms. Most metals' empty p shells aren't projected on, so their neighbours' counts and shares take in part of that weight.", "These states are calculated without spin–orbit coupling, which would split Se 4p."], "values": {"filled_shells": {"Zr 4d": {"electrons_per_atom": 2.9, "centre_eV": null, "lower_mark_eV": null, "upper_mark_eV": -0.3}, "Se 4p": {"electrons_per_atom": 4.4, "centre_eV": -4.15, "lower_mark_eV": -5.9, "upper_mark_eV": -2.9}, "Cl 3p": {"electrons_per_atom": 5.4, "centre_eV": -4.79, "lower_mark_eV": -5.9, "upper_mark_eV": -3.2}}, "states_at_the_fermi_level_per_eV_per_atom": 0.44, "mean_states_per_eV_per_atom_in_ranges_from_the_fermi_level": {"−1.5 to 0 eV": 0.22, "−0.3 to 0 eV": 0.42, "0 to 0.3 eV": 0.44, "0 to 1.5 eV": 0.47}, "shares_at_the_fermi_level_percent": {"Zr 4d": 81, "Se 4p": 9, "Cl 3p": 6, "the rest": 4}, "states_at_the_fermi_level_per_eV_per_atom_of_its_element": {"Zr 4d": 1.07, "Se 4p": 0.12, "Cl 3p": 0.081}}, "structure": {"origin_choice": 2, "cell": {"a": 3.687, "b": 5.275, "c": 7.398}, "sites": [["Zr", "2a", 0.25, 0.25, 0.1122], ["Se", "2b", 0.25, 0.75, 0.1564], ["Cl", "2b", 0.25, 0.75, 0.6423]], "relaxed_in": "r²SCAN+rVV10", "starting_structure": "a calculated one from the Alexandria database"}, "ground_state": {"method": "r²SCAN+rVV10", "program": "our DFT code", "energy_above_hull_meV_per_atom": 11, "magnetic_order": "none"}, "notes_on_the_results": {"notes": ["Part of Zr 4d lies far down, among the s bands, which pull its lower mark down to −9.5 eV, and can pull its centre too, which comes out at −3.69 eV, so neither is given as a value.", "Within 1.5 eV of the Fermi level the density of states, per eV and atom and averaged over about 0.1 eV, is highest (0.58) at the upper end of that range. Unaveraged, it is under 0.002, as in a gap or a very light band, from about −2.07 to −1.32 eV.", "The remaining notes are on the crystal's structure and ground state.", "The crystal's relaxation began in space group P2_1/m with 6 atoms in the primitive cell, and ended within 0.03 Å of the higher symmetry of space group Pmmn."]}, "run_times": {"this_property": ["Our DFT code, r²SCAN+rVV10 single point with density of states (6 atoms, 350 k-points, 2,106-point k-mesh for the density of states): 25 s on 16 vCPUs (Intel Xeon)."]}}